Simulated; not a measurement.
{"formula": "W2Al5", "space_group": "P4/mbm", "property": "optical response and colour of a metal", "method": {"name": "r²SCAN", "program": "dft", "known_error": "In our tests on 21 metals, its reflectance near 633 nm missed the measured one by 4 percentage points in the median, but by 19 to 28 in copper, TiN and AuAl₂, and in an earlier test by 38 in VN."}, "notes": ["The spectrum is that of independent particles, without local fields or spin–orbit coupling. The free electrons' damping isn't calculated, but taken as 0.1 eV. The transitions between bands are smeared by 0.1 eV, and their lifetimes, which would smooth peaks and dips, are left out.", "A reflectance is a flat surface's at normal incidence, and the colour is that of its mirror reflection in daylight. They and ε are means over polarisations. The film is free-standing and has that mean ε, and the sunlight is AM1.5G. The sphere is far smaller than the wavelength, and a value for a range is a mean over photon energy.", "The lowest plasmon is taken as the first energy at which ε₁ rises through zero with an ε₂ under 2, or under 5 if that zero is sharp. The strongest peak of energy loss can lie far higher. Over 8 eV ε₁ often grazes zero, so the plasmon can be many eV wide, and another zero could have counted. Its energy hasn't been tested against measurement."], "values": {"unscreened_plasma_energy_of_free_electrons_eV": 2.94, "least_unscreened_plasma_energy_over_polarisations_eV": 2.85, "polarisation_of_plasmon_and_onset": "none, as they are those of the mean ε", "lowest_plasmon_eV": 18.61, "interband_onset_eV": null, "reflectance_percent": {"450 nm": 46, "550 nm": 52, "633 nm": 56, "650 nm": 56}, "permittivity_at_633_nm": {"ε1": -2.5, "ε2": 21}, "interband_ε2": {"0.5 eV": 65, "0.75 eV": 60, "1 eV": 37, "1.25 eV": 36, "1.5 eV": 28, "2 eV": 20, "3 eV": 11, "5 eV": 14}, "plasmonic_quality_−ε1/ε2_at_633_nm": 0.12, "colour_CIELAB": {"L*": 78, "a*": 0, "b*": 6, "C*": 6}, "sunlight_absorbed_by_an_opaque_piece_percent": 43, "daylight_through_a_10_nm_film_percent": 28, "width_of_hyperbolic_range_eV": 0.0, "absorption_of_a_small_sphere_in_water_um2_per_um3": {"400 to 700 nm": 15, "700 to 1350 nm": 4.9}, "mean_interband_ε2_from_800_to_2500_nm": 44}, "structure": {"cell": {"a": 9.122, "c": 2.726}, "sites": [["W", "4g", 0.1796, 0.6796, 0], ["Al", "2c", 0, 0.5, 0.5], ["Al", "8j", 0.0579, 0.1997, 0.5]], "relaxed_in": "r²SCAN", "starting_structure": "a guess, made by putting other elements into another crystal's structure, and relaxing or resizing it with learned potentials"}, "ground_state": {"method": "r²SCAN", "program": "dft", "energy_above_hull_meV_per_atom": 105, "magnetic_order": "none"}, "notes_on_the_results": {"notes": ["The free electrons' plasma energy is 2.94 eV (2.8 across c and 3.1 along c). The mean ε₁ first rises through zero at 0.52 eV, but with an ε₂ of 70 that is too damped to count as a plasmon. The lowest zero that is sharp, or has little loss, is the plasmon at 18.61 eV.", "Up to 8 eV, the mean ε₂ of the transitions between bands has a local peak of 15 at 5.2 eV. It is already over 1 at 0.3 eV, the lowest energy that is looked at, so no onset is given. A clear window, in which it stays under 1 just above the plasmon, is looked for only where the plasmon lies under 5 eV.", "At 633 nm, by axis, ε is −7.2 + 25i across c and 6.8 + 13i along c. Depending on the polarisation, it reflects 63% across c and 41% along c, a contrast of 22 points.", "Between 0.5 and 5 eV, a small sphere of it in water absorbs with its most prominent peak at 3.03 eV, where its cross-section for each volume is 23 μm² per μm³ and ε is −0.09 + 11i for the polarisation that absorbs most. By 5 eV that cross-section has risen further, to 36. The sphere's plasmon needs ε₁ near −3.5 and a small ε₂.", "From 1.18 eV to 3.03 eV, ε₁ is negative for one polarisation and positive for another, and that is the widest of several such stretches. But to count as hyperbolic it has to be larger in size than ε₂ in both, and no such range is 0.05 eV wide. Within that stretch it comes nearest at 2.16 eV, where ε is −7.1 + 19i across c and 8.5 + 11i along c."]}, "run_times": {"this_property": ["r²SCAN single point with independent-particle optics (14 atoms, 256 k-points, 133 bands, k·p interpolation between the k-points): 1.7 min on 4 vCPUs (Intel Xeon)."]}}